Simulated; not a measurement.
{"formula": "CuTi(PO4)2", "space_group": "P1", "property": "magnetic ground state among collinear orders", "method": {"name": "r²SCAN", "program": "dft", "known_error": "On oxides and halides that come out as metals without a U in our tests, it told rightly whether a magnet has a net moment or is an antiferromagnet in 25 of 44, and gave moments to 32 of 38 that have no magnetic order. Its competing phases and elements may have used any of our builds. Put on one zero, their energies agreed within 0.13 meV per atom in nine of ten, but about one magnetic run in fifty ended in another state."}, "notes": ["The moments are spins alone, and a site's is that within a sphere whose radius is about 0.4 of its atom's shortest bond.", "A label such as Cu1 counts that element's sites, in the structure's order.", "Without a U, r²SCAN can turn an insulating oxide or halide with moments into a metal.", "r²SCAN can give a metal moments that are too large, or that the real one lacks, and can choose the wrong order."], "caution": "Some of these results are doubtful; see the notes after them.", "values": {"magnetic_order": "ferromagnetic", "kind_of_order_is_decided_in_this_method": false, "net_moment_μB_per_formula_unit": 1.0, "magnetisation_T": 0.081, "site_moments_μB": {"Cu1": 0.71, "Cu2": 0.85, "Cu3": 0.64, "O24": 0.03, "O9": 0.05, "O5": 0.05, "O6": 0.04, "O11": 0.04, "O19": 0.05, "O3": 0.04, "O18": 0.05, "O14": 0.04, "O2": 0.07, "O7": 0.05, "O22": 0.07}, "spin_polarisation_at_fermi_level_percent": -100, "whole_band_gap_of_the_insulating_spin_eV": 2.52, "list_of_orders_from_another_structure_or_filling": [{"order": "parallel spins", "energy_meV_per_magnetic_atom": 0}, {"order": "spins opposed in none of the Cu1–Cu2 pairs at 2.94 Å, half of the Cu2–Cu3 pairs at 4.92 Å, none at 5.05 Å and none of the Cu1–Cu3 pairs at 5.80 Å", "energy_meV_per_magnetic_atom": 1.5}, {"order": "spins opposed in all of the Cu1–Cu2 pairs at 2.94 Å, none of the Cu2–Cu3 pairs at 4.92 Å, none at 5.05 Å and none of the Cu1–Cu3 pairs at 5.80 Å", "energy_meV_per_magnetic_atom": 3.0}]}, "structure": {"cell": {"a": 8.267, "b": 8.33, "c": 8.539, "alpha": 117.64, "beta": 92.31, "gamma": 118.23}, "sites": [["Cu", "1a", 0, 0, 0], ["Cu", "1a", 0.1335, 0.7056, 0.8467], ["Cu", "1a", 0.5, 0.0012, 0.5041], ["Ti", "1a", 0.355, 0.2936, 0.6536], ["Ti", "1a", 0.6389, 0.7109, 0.3566], ["Ti", "1a", 0.8561, 0.2894, 0.1517], ["P", "1a", 0.0534, 0.7886, 0.5382], ["P", "1a", 0.2384, 0.4831, 0.0344], ["P", "1a", 0.4523, 0.2121, 0.2584], ["P", "1a", 0.5405, 0.8019, 0.7584], ["P", "1a", 0.754, 0.5251, 0.9706], ["P", "1a", 0.936, 0.2133, 0.47], ["O", "1a", 0.0137, 0.5703, 0.379], ["O", "1a", 0.0508, 0.8131, 0.725], ["O", "1a", 0.0727, 0.2969, 0.0471], ["O", "1a", 0.1069, 0.2001, 0.5275], ["O", "1a", 0.1798, 0.6078, 0.9942], ["O", "1a", 0.2548, 0.9718, 0.561], ["O", "1a", 0.2601, 0.0644, 0.1016], ["O", "1a", 0.3063, 0.3655, 0.8811], ["O", "1a", 0.389, 0.84, 0.8199], ["O", "1a", 0.3946, 0.6429, 0.2299], ["O", "1a", 0.44, 0.1722, 0.4192], ["O", "1a", 0.4854, 0.5697, 0.6926], ["O", "1a", 0.5223, 0.4511, 0.3435], ["O", "1a", 0.5671, 0.8348, 0.5933], ["O", "1a", 0.5945, 0.3473, 0.778], ["O", "1a", 0.615, 0.1889, 0.1915], ["O", "1a", 0.6754, 0.6222, 0.1222], ["O", "1a", 0.7342, 0.0145, 0.4298], ["O", "1a", 0.7398, 0.9648, 0.921], ["O", "1a", 0.8185, 0.4039, 0.0201], ["O", "1a", 0.8932, 0.8128, 0.4778], ["O", "1a", 0.9152, 0.7113, 0.9638], ["O", "1a", 0.9373, 0.1854, 0.2784], ["O", "1a", 0.9474, 0.4107, 0.6149]], "relaxed_in": "r²SCAN", "starting_structure": "a calculated one from the Alexandria database"}, "ground_state": {"method": "r²SCAN", "program": "dft", "energy_above_hull_meV_per_atom": 47}, "notes_on_the_results": {"notes": ["By their coarse meshes of k-points, the list's energies can be several meV off.", "The runs in the list of orders had another structure, spin state or filling of the orbitals than the ground state, so their energies don't measure the coupling of its spins.", "The polarisation is averaged over about 0.1 eV, and is negative since it favours the minority spin.", "The crystal's relaxation began in space group R3 with 36 atoms in the primitive cell, and didn't keep that symmetry.", "Another structure of this formula, one from the Materials Project in space group P2_1/m, lies 22 meV per atom below the crystal.", "The magnetic order is undecided, since the lowest states are too close to rank with confidence. One of them has opposed spins and no net moment, and the values are for another.", "This is the lowest state found from 27 collinear starts. The list's distances and energies, per Cu, are from rougher runs with fewer k-points, on one structure close to the final one. With the two compared states relaxed and with the full k-points, the best other state (spins opposed in none of the Cu1–Cu2 pairs at 2.94 Å, none of Cu2–Cu3 at 4.92 Å, all at 5.05 Å and all of Cu1–Cu3 at 5.80 Å) lies 1.3 meV per Cu higher. The list leaves out further states, from +4.0 up.", "The starting structure's symmetry leaves electrons in a partly filled degenerate level, so strains that split it were tried too, and led to this state.", "Parallel spins gain 122 meV per Cu on leaving the crystal's symmetry, under which the electrons share a degenerate level's orbitals equally. That comes from filling some of those orbitals rather than others, together with the distortion, and mostly from the filling if the atoms hardly move.", "The ground state's Fermi level lies about 0.1 eV above a gap of about 0.7 eV, with 1 electron between them for every 36 atoms, and about 0.4 eV below a gap of about 0.7 eV, with 2 holes between them for every 36 atoms. It is a half-metal, with its gap in the majority spin."]}}